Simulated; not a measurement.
{"formula": "CaSn0.375Zr0.625O3", "space_group": "Pnma", "property": "random alloy", "of": {"alloy": "CaSn1-xZrxO3", "x": 0.625}, "method": {"name": "r²SCAN on a special quasirandom cell of 120 atoms, at 0 K and without the entropy of mixing; the gap is HSE06's without spin–orbit coupling, self-consistent on one k-point, plus what a dense mesh adds in the end members, and with degenerate band edges averaged", "program": "The DFT code, and icet 4.0 for the arrangement", "known_error": "In our tests on seven alloys with a gap and no moments, whose interaction parameters were between 0 and 0.25 eV, those lay 0.03 eV from measured or fitted values on average, usually above."}, "notes": ["The distances are means over each shared site's 6 nearest atoms."], "values": {"band_gap_eV": null, "end_members_gaps_in_this_structure_eV": {"CaSnO3": 4.19, "CaZrO3": 5.64}, "mixing_energy_meV_per_atom": -3.2, "interaction_parameter_eV_per_shared_site": -0.068, "formation_energy_eV_per_atom": -3.187, "density_g_per_cm3": 4.96, "volume_Å3_per_atom": 12.71, "volume_above_vegards_law_percent": 0.1, "mean_nearest_neighbour_distances_Å": {"Sn–O": 2.07, "Zr–O": 2.1}}, "structure": {"cell": {"a": 5.739, "b": 7.971, "c": 5.555}, "sites": [["Ca", "4c", 0.052, 0.25, 0.4862], [{"Sn": 0.375, "Zr": 0.625}, "4a", 0, 0, 0], ["O", "4c", 0.4602, 0.25, 0.6053], ["O", "8d", 0.2009, 0.5556, 0.6981]], "relaxed_in": "r²SCAN", "starting_structure": "one between the relaxed CaSnO3 and CaZrO3, both begun in the structure of CaSnO3, which is a measured one from the Crystallography Open Database"}, "ground_state": {"method": "r²SCAN", "program": "dft", "energy_above_hull_meV_per_atom": 2}, "notes_on_the_results": {"notes": ["Its gap in HSE06 has no value. Taken as they stand, this cell's levels give 5.59 eV, but that is 0.5 eV above the line between the end members' gaps, and so small a cell probably lacks the clusters that would narrow it.", "Among measured and predicted phases the hull is of Ca2ZrSnO6 (P2_1/c) and CaZrO3 (Pnma), and lies 5 meV per atom below the end members in this structure, from which the mixing energy is taken.", "The structure is the supercell's average, in CaSnO3's symmetry, and the atoms lie up to 0.05 Å from its sites. A learned potential took the relaxation's first steps, and DFT finished it.", "The formation energy is relative to fcc Ca, grey Sn, ω-Zr (lower in r²SCAN than its usual form) and O₂ molecules."]}, "run_times": {"this_property": ["r²SCAN single point, 3 runs (20 atoms): from 10 s (36 k-points, spin-polarised) to 52 s (150 k-points) on 4 vCPUs, summing to 72 s.", "r²SCAN relaxation (20 atoms, 36 k-points, 5 steps): 17 s on 4 vCPUs (Intel Xeon).", "r²SCAN single point with band energies (20 atoms, 36 k-points, bands at 71 k-points): 7 s on 16 vCPUs (AMD EPYC).", "r²SCAN single point with band energies (20 atoms, 36 k-points, bands at 8 k-points): 17 s on 4 vCPUs (Intel Xeon).", "r²SCAN+SOC single point with band energies (20 atoms, 24 k-points, bands at 13 k-points): 12 s on 16 vCPUs (AMD EPYC).", "The learned potential PET-MAD, first guess at the structure, which DFT may not use (20 atoms): 12 s on 4 vCPUs (Intel Xeon).", "r²SCAN single point, 5 runs (20 atoms): from 9 s (48 k-points) to 20 s (150 k-points) on 4 vCPUs (AMD EPYC), summing to 67 s.", "r²SCAN relaxation, 2 runs (20 atoms): 14 s (36 k-points, 4 steps) and 15 s (24 k-points, 5 steps) on 4 vCPUs (AMD EPYC).", "r²SCAN relaxation (120 atoms, 2×2×2 k-mesh, 5 steps): 89 s on 16 vCPUs (AMD EPYC).", "r²SCAN single point with band energies, 2 runs: 12 s (20 atoms, 36 k-points, bands at 72 k-points) and 33 s (120 atoms, 1 k-point, bands at 4 k-points) on 16 vCPUs (AMD EPYC).", "r²SCAN single point with band energies, 3 runs (20 atoms): from 5 s (6 k-points, bands at 4 k-points) to 12 s (36 k-points, bands at 15 k-points) on 4 vCPUs (AMD EPYC), summing to 22 s.", "The learned potential PET-MAD, relaxations of the shaken end members, with the choice of their supercell (120 atoms): 42 s on 4 vCPUs (Intel Xeon).", "HSE06 single point with band energies, 4 runs (20 atoms, bands at 4 k-points): from 12 s (24 k-points) to 37 s (6 k-points) on 16 vCPUs (AMD EPYC), summing to 88 s.", "icet and the learned potential PET-MAD, search for a special quasirandom structure, and its relaxation to start DFT from (120 atoms): 33 s on 4 vCPUs (Intel Xeon).", "r²SCAN+SOC single point with band energies, 2 runs (20 atoms, 6 k-points, bands at 4 k-points): 12 to 13 s each on 4 vCPUs (AMD EPYC).", "HSE06 single point with unfolded bands (120 atoms, 1 k-point, bands at 4 k-points): 33 min on 16 vCPUs (AMD EPYC).", "Together these used 10 vCPU-hours.", "Of these, the runs added for a random alloy's supercell (methods run: r²SCAN, a learned potential, HSE06, r²SCAN+SOC) used 10 vCPU-hours.", "A calculation may also rest on runs that weren't added for it.", "Its runs, timed or not, include those on its pure end members."]}}